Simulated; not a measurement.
{"formula": "Cu2MgSiTeSe3", "space_group": "Cm", "property": "point defect", "of": {"defect": "Te vacancy"}, "method": {"name": "r²SCAN supercell at one k-point, searched from several starting structures in PBEsol, corrected for its size, and set against HSE06's band edges", "program": "VASP 6.6.1, with our DFT code for the band edges and the permittivity, and pydefect 0.10.1 for the correction", "known_error": "Seven anion vacancies' levels were 0.6 eV from measured ones on average; formation energies were 0.5 eV off for Schottky and Frenkel pairs, nearly all in halides, and a like calculation of neutral oxygen vacancies was 0.8 eV off."}, "notes": ["Charges from +2 to 0 were calculated, in a supercell of 48 atoms whose images lie 10.7 Å apart. There, at one mean-value k-point, away from Γ, VASP relaxed seven defect structures with PBEsol, and then, with r²SCAN, the best at each charge that the defect held. A relaxation stops, often at its first step in the second functional, once it is predicted to gain under 4 meV more in the first or 8 meV in the second, and that gain is counted. One that runs out of steps may have up to 50 meV left. The size correction (after Kumagai and Oba) uses a static permittivity of 9.5 to 10.0 by axis.", "The remaining notes are on the crystal's structure and ground state.", "r²SCAN puts Cu's and Ag's filled d levels too high, so such a compound's gap is typically 0.6 to 1.1 eV too narrow, and can close."], "caution": "Some of these results are doubtful; see the notes after them.", "values": {"host_band_gap_eV": 1.78, "stable_charges": [2, 1, 0], "further_charges_may_be_stable": true, "transition_levels": [{"charges": "+2/+1", "above_valence_band_eV": 0.17, "below_conduction_band_eV": 1.61}, {"charges": "+1/0", "above_valence_band_eV": 0.42, "below_conduction_band_eV": 1.35}], "formation_energy_with_fermi_level_at_valence_band_top_eV": {"+2": 1.63, "+1": 1.8, "0": 2.22}, "formation_energy_with_fermi_level_in_mid_gap_eV": 2.22, "growth_for_these_energies": {"favours_the_defect": "most", "chemical_potentials_from_elements_at_0_K_eV": {"Te": -0.19}, "in_equilibrium_with": ["the phases into which the crystal would decompose, in its place", "solid Cu₄Si from our own calculations", "solid Cu₇Te₄ from OQMD", "solid Cu₃SiSe₄ from OQMD", "solid SiSe₂ (structure by analogy)"]}, "unpaired_electrons": {"+2": 0, "+1": 1, "0": 0}, "capture_of_a_carrier": {"charge_before": 1, "captures": "electron", "zero_phonon_line_eV": 1.36, "relaxation_energy_eV": 0.64, "mean_phonon_energy_meV": null, "huang_rhys_factor": null, "classical_barrier_to_nonradiative_capture_eV": null, "emission_peak_if_radiative_eV": 0.71, "emission_width_at_300_K_eV": 0.45}}, "structure": {"cell": {"a": 8.221, "b": 8.182, "c": 6.846, "beta": 125.95}, "sites": [["Cu", "4b", 0, 0.2374, 0], ["Mg", "2a", 0.4959, 0, 0.4671], ["Si", "2a", 0.9797, 0, 0.4823], ["Te", "2a", 0.3571, 0, 0.7535], ["Se", "2a", 0.885, 0, 0.7397], ["Se", "4b", 0.3611, 0.2746, 0.2292]], "relaxed_in": "r²SCAN", "starting_structure": "a calculated one from the Open Quantum Materials Database"}, "ground_state": {"method": "r²SCAN", "program": "our DFT code", "energy_above_hull_meV_per_atom": 49, "magnetic_order": "none"}, "notes_on_the_results": {"notes": ["Aligned by the mean electrostatic potential, HSE06's valence-band top lies 0.58 eV below r²SCAN's, and its conduction-band bottom 0.08 eV above r²SCAN's, whose gap is 1.12 eV with the supercell's settings. These values leave out spin–orbit coupling, which narrows the ground state's gap by 0.04 eV. Unless it is said below, a deep level stays put while those edges move, so its depth changes by that edge's shift.", "At a charge of +2, one Mg atom nearby moves 1.0 Å away from the site, and then has 3 Se at 2.56 Å and 2 Cu at 2.99 to 3.08 Å. At a charge of +1, with one unpaired electron and 30% of the atoms' spin on one Si, one Mg atom nearby moves 1.1 Å away from the site, and then has 3 Se at 2.57 Å and 2 Cu at 2.95 to 3.00 Å. At a charge of 0, its nearest Si (at first 2.51 Å away) moves about 0.4 Å inwards, its 2 nearest Cu (at first 2.55 Å away) move about 0.5 Å outwards, and its nearest Mg (at first 2.79 Å away) moves about 0.65 Å inwards.", "These energies put the crystal 49 meV per atom above its competing phases of other formulas, so it is taken as level with them, which narrows the chemical potentials' range or fixes them.", "At a charge of +1 the defect can capture an electron from the conduction-band bottom, which frees 1.36 eV. The atoms then rearrange, by 10.4 amu^½ Å in mass-weighted distance, and give 0.64 eV to phonons, so the emission peaks at 0.71 eV. Of that relaxation, 0.04 eV is the correction for the cell's size, mostly for the ions' polarisation beyond it. The motion and its forces are only those within the cell. An atom moves by 1.5 Å or more, so that distance is too long if a like site lies nearer. By the forces that set off that motion, the phonons' mean energy is 29 meV, and so the Huang–Rhys factor is 22. That makes the band 0.32 eV wide at half its height in the cold, and 0.45 eV at 300 K. The two states' parabolas cross 0.20 eV up, which is the classical barrier to capture without light. Any error in HSE06's gap passes into these energies. One pair of parabolas doesn't describe so long a move, so the phonons' energy, the Huang–Rhys factor and the barrier can't be trusted. In our tests in GaN, this method's emission peaks were 0.15 to 0.9 eV too low.", "No run was made at a negative charge, since the search stops where PBEsol shows no level of the defect's own for more electrons, so such a state isn't ruled out. That near the valence-band top, and at so high a charge, (+2/+1) may not lie in the gap at all, given the error of the correction for the cell's size. Not every starting structure settled in the search for a distortion that traps an electron at a charge of +2, so a lower state at a charge of +1 may have been missed.", "These further numbers aren't settled. At a charge of +1 the search for a trapped electron found one that is bound by 1.23 eV, but its level reached the gap's other edge, where this method can't follow it. The distortion that traps the electron costs 0.28 eV, so that its light would peak at 0.27 eV.", "The level (+2/+1) lies inside r²SCAN's own valence band, and would leave the gap if it moved with that edge to HSE06's. The level (+1/0) lies inside r²SCAN's own valence band, and would leave the gap if it moved with that edge to HSE06's. Only the nearest neighbours are listed, so longer bonds may be left out."]}, "run_times": {"this_property": ["Our DFT code, r²SCAN single point (8 atoms, 60 k-points): 10 s on 4 vCPUs (AMD EPYC).", "Our DFT code, HSE06 single point with band energies (8 atoms, 75 k-points, bands at 4 k-points): 1.7 min on 16 vCPUs (AMD EPYC).", "Our DFT code, r²SCAN single point with band energies (8 atoms, 5×5×5 k-mesh, bands at 4 k-points): 16 s on 4 vCPUs (AMD EPYC).", "Our DFT code, r²SCAN DFPT Γ-point phonons, permittivity and Born charges with their ground state (8 atoms, 128 k-points, 432-point k-mesh for the density and further k-points of its own for the field's response): 2.3 min on 16 vCPUs (AMD EPYC).", "pydefect, finite-size charge corrections, 13 runs: 2 s each on 4 vCPUs (Intel Xeon), summing to 26 s.", "Its runs, timed or not, include those on the perfect crystal, and any on an element, but not those behind its hull of competing phases."]}}